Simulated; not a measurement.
{"formula": "Tm2AlSi2", "space_group": "Immm", "property": "electric field gradients and quadrupole couplings", "method": {"name": "r²SCAN", "program": "our DFT code", "known_error": "In our tests on 74 crystals, 83 quadrupole couplings of various elements lay typically 10% from the measured ones, and within 25% four times in five, though small ones can be far off."}, "notes": ["The gradients are for atoms at rest. Vzz is the tensor's principal value of largest size. A coupling is the size of eQVzz/h, for the isotope's tabulated quadrupole moment Q (Stone, IAEA, INDC(NDS)-0833, 2021).", "In our tests on five metals of lanthanides with 4f in the core, each relaxed in both codes, our DFT code's and VASP's gradients at atoms other than the lanthanide and Pt differed by up to a quarter, and small ones and their asymmetries by more.", "Any hyperfine field from the 4f moments of Tm is left out.", "The remaining notes are on the crystal's structure and ground state.", "Tm is calculated as trivalent, with its 4f electrons held in the core, so their moment and levels are left out. Its PAW file is pslibrary's, regenerated with an added f projector that was set by agreement with VASP."], "caution": "Some of these results are doubtful; see the notes after them.", "values": {"sites": {"Tm": {"Vzz_1e21_V_per_m2": null}, "Al": {"Vzz_1e21_V_per_m2": -1.69, "asymmetry": 0.48, "Vzz_axis": "along c", "isotope": "27Al", "quadrupole_coupling_size_MHz": 6.0, "highest_NQR_line_MHz": 1.73}, "Si": {"Vzz_1e21_V_per_m2": 3.29, "asymmetry": 0.79}}}, "structure": {"cell": {"a": 4.026, "b": 5.65, "c": 8.534}, "sites": [["Tm", "4i", 0, 0, 0.2893], ["Al", "2b", 0, 0.5, 0.5], ["Si", "4g", 0, 0.2893, 0]], "relaxed_in": "r²SCAN", "starting_structure": "a measured one from the Crystallography Open Database"}, "ground_state": {"method": "r²SCAN", "program": "our DFT code", "energy_above_hull_meV_per_atom": 0, "magnetic_order_without_4f_moments": "none"}, "notes_on_the_results": {"notes": ["In 10²¹ V/m², Vzz comes out as −3.96 (asymmetry 0.18) at Tm. That isn't given as a value, since the 4f electrons are frozen as a round shell, which leaves out their own gradient.", "By Löwdin's projections, Al's p orbital along the axis of Vzz holds 0.93 electrons, and the two across it 0.67 each on average. These counts move charge from anions to cations, so they compare only between sites with like neighbours, and to about 0.03 electron. In our tests such counts followed large changes of a gradient, but not always those of about 10%.", "At Si, a coarser mesh of k-points may change the gradient by up to a quarter, or by 0.04 × 10²¹ V/m² where it is small."]}, "run_times": {"this_property": ["Our DFT code, r²SCAN single point with electric field gradients (5 atoms, 4,000 k-points): 7 s on 16 vCPUs (AMD EPYC).", "Our DFT code, r²SCAN single point with electric field gradients (5 atoms, 1,944 k-points): 13 s on 4 vCPUs (AMD EPYC).", "Our DFT code, r²SCAN single point (5 atoms, 864 k-points): 11 s on 4 vCPUs (AMD EPYC).", "Together these used 3.5 vCPU-minutes."]}}